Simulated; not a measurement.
{"series": "Core levels after adsorption of C4F6 on monoclinic ZrO₂(-111)", "what_changes": "how the surface is ended", "about": "These values are gathered from the members' own records, and the series may have further members that aren't given here. A pair of members is compared in the methods that have both. The methods disagree on it if two put it in opposite orders, each by more than any stated margin, and it's otherwise too close to tell if one is within that margin. Signs are counted likewise. A percentage is null where the mean size is within the margin. Agreement between methods doesn't show that they're right.", "quantities": [{"quantity": "F 1s binding energy from the clean face's vacuum level, in eV", "methods_and_checks": ["Plane-wave PAW DFT in VASP 6.6.1, as the difference of total energies with and without a core hole, corrected on a surface for the hole's periodic images. Each functional takes the same structure, which r²SCAN+rVV10 in our DFT code relaxed, mostly from a learned potential's proposal. Each element's binding energies are tied to one measured line, so the functionals' agreement on their size shows little, and it's their changes between members that test them. The runs have a frozen core, and on our test molecules r²SCAN's 2p shifts of Al, Si, P and S were on average 6 to 7% larger than all-electron PySCF's, by up to 0.6 eV, and some metals' were off by as large a share or more. A small shift whose initial- and final-state parts nearly cancel can be off by a larger one. A member with unlike atoms of an element gives the sort that its note names. Unless the quantity names an element, that atom can be of another element from one member to the next, as the one that binds comes first. Outside metals each face has its own zero, its vacuum level, so a change of binding energy between faces includes that of their potentials, and spectra wouldn't show it as it stands. Members can differ in their site and coverage, and their own records have the known errors."], "members": [{"member": "bare monoclinic ZrO₂(-111)", "note": "1s of F in C4F6, bonded to C, and to Zr of the surface; the mean of 1 at 690.66 and 2 at 691.77 in r²SCAN; its sort is unchecked against measurements", "r²SCAN": 691.4, "HSE06": 691.41, "PBEsol": 691.38}, {"member": "hydroxylated monoclinic ZrO₂(-111), with 4.5 bridging OH per nm²", "note": "1s of F in C4F6, bonded to C, and to Zr of the surface; its sort is unchecked against measurements", "r²SCAN": 691.41, "HSE06": 691.43, "PBEsol": 691.38}], "agreement": {"margin": 0.1, "all methods": {"on_each_member's_sign": {"agree": 2, "disagree": 0}, "on_each_pair's_order": {"agree": 0, "disagree": 0, "too_close_to_tell": 1}}, "HSE06 against r²SCAN": {"on_each_member's_sign": {"agree": 2, "disagree": 0}, "on_each_pair's_order": {"agree": 0, "disagree": 0, "too_close_to_tell": 1}, "mean_difference": 0.015, "mean_absolute_difference_as_percent_of_the_mean_size": 0.0, "mean_absolute_difference_in_changes_between_members_as_percent_of_their_mean_size": null}, "PBEsol against r²SCAN": {"on_each_member's_sign": {"agree": 2, "disagree": 0}, "on_each_pair's_order": {"agree": 0, "disagree": 0, "too_close_to_tell": 1}, "mean_difference": -0.025, "mean_absolute_difference_as_percent_of_the_mean_size": 0.0, "mean_absolute_difference_in_changes_between_members_as_percent_of_their_mean_size": null}}}, {"quantity": "shift from free C4F6's F bonded to C, in eV", "methods_and_checks": ["Plane-wave PAW DFT in VASP 6.6.1, as the difference of total energies with and without a core hole, corrected on a surface for the hole's periodic images. Each functional takes the same structure, which r²SCAN+rVV10 in our DFT code relaxed, mostly from a learned potential's proposal. Each element's binding energies are tied to one measured line, so the functionals' agreement on their size shows little, and it's their changes between members that test them. The runs have a frozen core, and on our test molecules r²SCAN's 2p shifts of Al, Si, P and S were on average 6 to 7% larger than all-electron PySCF's, by up to 0.6 eV, and some metals' were off by as large a share or more. A small shift whose initial- and final-state parts nearly cancel can be off by a larger one. A member with unlike atoms of an element gives the sort that its note names. Unless the quantity names an element, that atom can be of another element from one member to the next, as the one that binds comes first. Outside metals each face has its own zero, its vacuum level, so a change of binding energy between faces includes that of their potentials, and spectra wouldn't show it as it stands. Members can differ in their site and coverage, and their own records have the known errors."], "members": [{"member": "bare monoclinic ZrO₂(-111)", "note": "1s of F in C4F6, bonded to C, and to Zr of the surface; the mean of 1 at -3.06 and 2 at -2.48 in r²SCAN; counted from free C4F6's F bonded to C (the one at 693.71 eV in r²SCAN, 1.35 Å from its heavy neighbour) and free C4F6's F bonded to C (the mean of 2 such atoms, at 694.25 eV in r²SCAN, which lie from 693.71 to 694.79); its sort is unchecked against measurements", "r²SCAN": -2.67, "HSE06": -2.71, "PBEsol": -2.67}, {"member": "hydroxylated monoclinic ZrO₂(-111), with 4.5 bridging OH per nm²", "note": "1s of F in C4F6, bonded to C, and to Zr of the surface; counted from free C4F6's F bonded to C (the one at 694.79 eV in r²SCAN, 1.31 Å from its heavy neighbour); its sort is unchecked against measurements", "r²SCAN": -3.38, "HSE06": -3.42, "PBEsol": -3.39}], "agreement": {"margin": 0.1, "all methods": {"on_each_member's_sign": {"agree": 2, "disagree": 0}, "on_each_pair's_order": {"agree": 1, "disagree": 0}}, "HSE06 against r²SCAN": {"on_each_member's_sign": {"agree": 2, "disagree": 0}, "on_each_pair's_order": {"agree": 1, "disagree": 0}, "mean_difference": -0.04, "mean_absolute_difference_as_percent_of_the_mean_size": 1.3, "mean_absolute_difference_in_changes_between_members_as_percent_of_their_mean_size": 0.0}, "PBEsol against r²SCAN": {"on_each_member's_sign": {"agree": 2, "disagree": 0}, "on_each_pair's_order": {"agree": 1, "disagree": 0}, "mean_difference": -0.005, "mean_absolute_difference_as_percent_of_the_mean_size": 0.2, "mean_absolute_difference_in_changes_between_members_as_percent_of_their_mean_size": 1.4}}}, {"quantity": "C 1s binding energy from the clean face's vacuum level, in eV", "methods_and_checks": ["Plane-wave PAW DFT in VASP 6.6.1, as the difference of total energies with and without a core hole, corrected on a surface for the hole's periodic images. Each functional takes the same structure, which r²SCAN+rVV10 in our DFT code relaxed, mostly from a learned potential's proposal. Each element's binding energies are tied to one measured line, so the functionals' agreement on their size shows little, and it's their changes between members that test them. The runs have a frozen core, and on our test molecules r²SCAN's 2p shifts of Al, Si, P and S were on average 6 to 7% larger than all-electron PySCF's, by up to 0.6 eV, and some metals' were off by as large a share or more. A small shift whose initial- and final-state parts nearly cancel can be off by a larger one. A member with unlike atoms of an element gives the sort that its note names. Unless the quantity names an element, that atom can be of another element from one member to the next, as the one that binds comes first. Outside metals each face has its own zero, its vacuum level, so a change of binding energy between faces includes that of their potentials, and spectra wouldn't show it as it stands. Members can differ in their site and coverage, and their own records have the known errors."], "members": [{"member": "bare monoclinic ZrO₂(-111)", "note": "1s of C in C4F6, bonded to 2 C and F, and to Zr of the surface; its sort is unchecked against measurements", "r²SCAN": 291.03, "HSE06": 291.24, "PBEsol": 291.09}, {"member": "hydroxylated monoclinic ZrO₂(-111), with 4.5 bridging OH per nm²", "note": "1s of C in C4F6, bonded to 2 F and C, and to O of the surface; its sort is unchecked against measurements", "r²SCAN": 295.54, "HSE06": 295.87, "PBEsol": 295.34}]}, {"quantity": "shift from free C4F6's C bonded to 2 C and F, in eV", "methods_and_checks": ["Plane-wave PAW DFT in VASP 6.6.1, as the difference of total energies with and without a core hole, corrected on a surface for the hole's periodic images. Each functional takes the same structure, which r²SCAN+rVV10 in our DFT code relaxed, mostly from a learned potential's proposal. Each element's binding energies are tied to one measured line, so the functionals' agreement on their size shows little, and it's their changes between members that test them. The runs have a frozen core, and on our test molecules r²SCAN's 2p shifts of Al, Si, P and S were on average 6 to 7% larger than all-electron PySCF's, by up to 0.6 eV, and some metals' were off by as large a share or more. A small shift whose initial- and final-state parts nearly cancel can be off by a larger one. A member with unlike atoms of an element gives the sort that its note names. Unless the quantity names an element, that atom can be of another element from one member to the next, as the one that binds comes first. Outside metals each face has its own zero, its vacuum level, so a change of binding energy between faces includes that of their potentials, and spectra wouldn't show it as it stands. Members can differ in their site and coverage, and their own records have the known errors."], "members": [{"member": "bare monoclinic ZrO₂(-111)", "note": "1s of C in C4F6, bonded to 2 C and F, and to Zr of the surface; counted from free C4F6's C bonded to 2 C and F; its sort is unchecked against measurements", "r²SCAN": -3.14, "HSE06": -3.08, "PBEsol": -3.01}, {"member": "hydroxylated monoclinic ZrO₂(-111), with 4.5 bridging OH per nm²", "note": "1s of C in C4F6, bonded to 2 C and F, and to Zr of the surface; counted from free C4F6's C bonded to 2 C and F; its sort is unchecked against measurements", "r²SCAN": -3.65, "HSE06": -3.64, "PBEsol": -3.53}], "agreement": {"margin": 0.1, "all methods": {"on_each_member's_sign": {"agree": 2, "disagree": 0}, "on_each_pair's_order": {"agree": 1, "disagree": 0}}, "HSE06 against r²SCAN": {"on_each_member's_sign": {"agree": 2, "disagree": 0}, "on_each_pair's_order": {"agree": 1, "disagree": 0}, "mean_difference": 0.035, "mean_absolute_difference_as_percent_of_the_mean_size": 1.0, "mean_absolute_difference_in_changes_between_members_as_percent_of_their_mean_size": 9.8}, "PBEsol against r²SCAN": {"on_each_member's_sign": {"agree": 2, "disagree": 0}, "on_each_pair's_order": {"agree": 1, "disagree": 0}, "mean_difference": 0.125, "mean_absolute_difference_as_percent_of_the_mean_size": 3.7, "mean_absolute_difference_in_changes_between_members_as_percent_of_their_mean_size": 2.0}}}, {"quantity": "shift from free C4F6's C bonded to 2 F and C, in eV", "methods_and_checks": ["Plane-wave PAW DFT in VASP 6.6.1, as the difference of total energies with and without a core hole, corrected on a surface for the hole's periodic images. Each functional takes the same structure, which r²SCAN+rVV10 in our DFT code relaxed, mostly from a learned potential's proposal. Each element's binding energies are tied to one measured line, so the functionals' agreement on their size shows little, and it's their changes between members that test them. The runs have a frozen core, and on our test molecules r²SCAN's 2p shifts of Al, Si, P and S were on average 6 to 7% larger than all-electron PySCF's, by up to 0.6 eV, and some metals' were off by as large a share or more. A small shift whose initial- and final-state parts nearly cancel can be off by a larger one. A member with unlike atoms of an element gives the sort that its note names. Unless the quantity names an element, that atom can be of another element from one member to the next, as the one that binds comes first. Outside metals each face has its own zero, its vacuum level, so a change of binding energy between faces includes that of their potentials, and spectra wouldn't show it as it stands. Members can differ in their site and coverage, and their own records have the known errors."], "members": [{"member": "bare monoclinic ZrO₂(-111)", "note": "1s of C in C4F6, bonded to 2 F and C, and to O of the surface; counted from free C4F6's C bonded to 2 F and C; its sort is unchecked against measurements", "r²SCAN": -0.23, "HSE06": -0.09, "PBEsol": -0.28}, {"member": "hydroxylated monoclinic ZrO₂(-111), with 4.5 bridging OH per nm²", "note": "1s of C in C4F6, bonded to 2 F and C, and to O of the surface; counted from free C4F6's C bonded to 2 F and C; its sort is unchecked against measurements", "r²SCAN": -0.55, "HSE06": -0.4, "PBEsol": -0.62}], "agreement": {"margin": 0.1, "all methods": {"on_each_member's_sign": {"agree": 1, "disagree": 0, "too_close_to_tell": 1}, "on_each_pair's_order": {"agree": 1, "disagree": 0}}, "HSE06 against r²SCAN": {"on_each_member's_sign": {"agree": 1, "disagree": 0, "too_close_to_tell": 1}, "on_each_pair's_order": {"agree": 1, "disagree": 0}, "mean_difference": 0.145, "mean_absolute_difference_as_percent_of_the_mean_size": 37.2, "mean_absolute_difference_in_changes_between_members_as_percent_of_their_mean_size": 3.1}, "PBEsol against r²SCAN": {"on_each_member's_sign": {"agree": 2, "disagree": 0}, "on_each_pair's_order": {"agree": 1, "disagree": 0}, "mean_difference": -0.06, "mean_absolute_difference_as_percent_of_the_mean_size": 15.4, "mean_absolute_difference_in_changes_between_members_as_percent_of_their_mean_size": 6.2}}}, {"quantity": "shift from the substrate's own line, of a surface atom that the species has changed, in eV", "methods_and_checks": ["Plane-wave PAW DFT in VASP 6.6.1, as the difference of total energies with and without a core hole, corrected on a surface for the hole's periodic images. Each functional takes the same structure, which r²SCAN+rVV10 in our DFT code relaxed, mostly from a learned potential's proposal. Each element's binding energies are tied to one measured line, so the functionals' agreement on their size shows little, and it's their changes between members that test them. The runs have a frozen core, and on our test molecules r²SCAN's 2p shifts of Al, Si, P and S were on average 6 to 7% larger than all-electron PySCF's, by up to 0.6 eV, and some metals' were off by as large a share or more. A small shift whose initial- and final-state parts nearly cancel can be off by a larger one. A member with unlike atoms of an element gives the sort that its note names. Unless the quantity names an element, that atom can be of another element from one member to the next, as the one that binds comes first. Outside metals each face has its own zero, its vacuum level, so a change of binding energy between faces includes that of their potentials, and spectra wouldn't show it as it stands. Members can differ in their site and coverage, and their own records have the known errors."], "members": [{"member": "bare monoclinic ZrO₂(-111)", "note": "3d5/2 of surface Zr bonded to 6 O, and to C and F of the species; its sort is unchecked against measurements", "r²SCAN": -0.29, "HSE06": -0.29, "PBEsol": -0.29}, {"member": "hydroxylated monoclinic ZrO₂(-111), with 4.5 bridging OH per nm²", "note": "3d5/2 of surface Zr bonded to 7 O, and to F of the species; its sort is unchecked against measurements", "r²SCAN": 0.59, "HSE06": 0.63, "PBEsol": 0.55}], "agreement": {"margin": 0.1, "all methods": {"on_each_member's_sign": {"agree": 2, "disagree": 0}, "on_each_pair's_order": {"agree": 1, "disagree": 0}}, "HSE06 against r²SCAN": {"on_each_member's_sign": {"agree": 2, "disagree": 0}, "on_each_pair's_order": {"agree": 1, "disagree": 0}, "mean_difference": 0.02, "mean_absolute_difference_as_percent_of_the_mean_size": 4.5, "mean_absolute_difference_in_changes_between_members_as_percent_of_their_mean_size": 4.5}, "PBEsol against r²SCAN": {"on_each_member's_sign": {"agree": 2, "disagree": 0}, "on_each_pair's_order": {"agree": 1, "disagree": 0}, "mean_difference": -0.02, "mean_absolute_difference_as_percent_of_the_mean_size": 4.5, "mean_absolute_difference_in_changes_between_members_as_percent_of_their_mean_size": 4.5}}}]}